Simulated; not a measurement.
{"formula": "InSb", "space_group": "P6_3mc", "property": "point defect", "of": {"defect": "Sb vacancy"}, "method": {"name": "r²SCAN+rVV10 supercell at one k-point, searched from several starting structures in PBEsol, corrected for its size, and set against HSE06's band edges", "program": "VASP 6.6.1, with our DFT code for the band edges and the permittivity, and pydefect 0.10.1 for the correction", "known_error": "Seven anion vacancies' levels were 0.6 eV from measured ones on average; formation energies were 0.5 eV off for Schottky and Frenkel pairs, nearly all in halides, and a like calculation of neutral oxygen vacancies was 0.8 eV off."}, "notes": ["The remaining notes are on the crystal's structure and ground state.", "A real form can lie above another if it is made at high pressure or temperature. DFT can also misrank two forms, as r²SCAN puts rutile above anatase, and hcp Co above bcc.", "With spin–orbit coupling a gap in r²SCAN+rVV10 is usually too narrow, so it needn't be nearer the real one than the gap without."], "caution": "Some of these results are doubtful; see the notes after them.", "structure": {"cell": {"a": 4.597, "c": 7.575}, "sites": [["In", "2b", "1/3", "2/3", 0], ["Sb", "2b", "1/3", "2/3", 0.3737]], "relaxed_in": "r²SCAN+rVV10", "starting_structure": "a calculated one from the Materials Project"}, "values": {"host_band_gap_eV": 0.37, "stable_charges": [1, -1], "transition_levels": [{"charges": "+1/-1", "above_valence_band_eV": 0.2, "below_conduction_band_eV": 0.17}], "formation_energy_with_fermi_level_at_valence_band_top_eV": {"+3": 2.71, "+2": 2.68, "+1": 1.97, "-1": 2.37, "-2": 3.11, "-3": 3.5}, "formation_energy_with_fermi_level_in_mid_gap_eV": 2.16, "growth_for_these_energies": {"favours_the_defect": "most", "chemical_potentials_from_elements_at_0_K_eV": {"Sb": -0.39}, "in_equilibrium_with": ["elemental In"]}, "opposite_growth": {"chemical_potentials_from_elements_at_0_K_eV": {"Sb": 0.0}, "in_equilibrium_with": ["elemental Sb"], "adds_to_formation_energy_eV": 0.38}}, "ground_state": {"method": "r²SCAN+rVV10", "program": "our DFT code", "energy_above_hull_meV_per_atom": 9, "magnetic_order": "none"}, "notes_on_the_results": {"notes": ["Charges from +3 to −3 were calculated, in a supercell of 48 atoms whose images lie 11.9 Å apart. There, at one mean-value k-point, away from Γ, VASP relaxed 22 defect structures with PBEsol, and then, with r²SCAN+rVV10, the best at each charge that the defect held. A relaxation stops, often at its first step in the second functional, once it is predicted to gain under 4 meV more in the first or 8 meV in the second, and that gain is counted. One that runs out of steps may have up to 50 meV left. The size correction (after Kumagai and Oba) uses a static permittivity of 14.0 to 15.3 by axis, from our DFT code's perturbation theory with r²SCAN. That functional gives this crystal a direct gap of only 0.14 eV, so the permittivity is a rough one, from a coarse k-mesh that avoids the points of high symmetry.", "Aligned by the mean electrostatic potential, HSE06's valence-band top lies 0.12 eV below r²SCAN+rVV10's, and its conduction-band bottom 0.11 eV above r²SCAN+rVV10's, whose gap is 0.13 eV with the supercell's settings. Spin–orbit coupling is left out, and may narrow that gap by up to a few tenths of an eV. Unless it is said below, a deep level stays put while those edges move, so its depth changes by that edge's shift.", "The level (+1/−1) takes more than one electron at once (negative U), and there the charge 0 lies 0.17 eV higher by a hydrogen-like estimate.", "At a charge of +1, its 4 nearest In (at first 2.82 Å away) move by up to 0.5 Å outwards and 0.7 Å inwards. At a charge of −1, its 4 nearest In (at first 2.82 Å away) move by 0.5 to 0.7 Å inwards.", "At a charge of −3 it or the atoms near it can rearrange, but the best such structure that was found misses being stable by 0.40 eV where it comes nearest: one In atom nearby moves 2.2 Å, into the empty site, and then has 3 In at 2.82 to 2.87 Å.", "At a charge of +2 and −2, where it isn't stable, the last carriers may be the band's own, which only so small a cell holds near the defect. Only the nearest neighbours are listed, so longer bonds may be left out.", "The remaining notes are on the crystal's structure and ground state.", "The crystal lies 9 meV per atom above another structure of this formula, a measured one (COD 9008853) in space group F-43m.", "In r²SCAN+rVV10, a gap as narrow as this crystal's is often half the real one, or less."]}, "run_times": {"this_property": ["Our DFT code, r²SCAN single point, 2 runs (4 atoms): 12 s (75 k-points) and 14 s (320 k-points) on 4 vCPUs (Intel Xeon).", "Our DFT code, r²SCAN single point with band energies, 3 runs (4 atoms, 196 k-points): from 5 s (bands at 4 k-points) to 25 s (bands at 90 k-points) on 4 vCPUs, summing to 43 s.", "Our DFT code, HSE06 single point (4 atoms, 144 k-points): 15 s on 16 vCPUs (AMD EPYC).", "Our DFT code, HSE06 single point with band energies, 2 runs (4 atoms, 144 k-points, bands at 3 k-points): 29 to 39 s each on 16 vCPUs.", "Our DFT code, r²SCAN DFPT permittivity and Born charges with their ground state (4 atoms, 75 k-points): 98 s on 4 vCPUs (AMD EPYC).", "Our DFT code, r²SCAN DFPT Γ-point phonons with their ground state (4 atoms, 75 k-points): 3.7 min on 4 vCPUs (AMD EPYC).", "pydefect, finite-size charge corrections, 25 runs: 2 to 3 s each on 4 vCPUs, summing to 56 s.", "Its runs, timed or not, include those on the perfect crystal, and any on an element, but not those behind its hull of competing phases."]}}